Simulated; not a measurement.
{"formula": "Y2Ni4RhSi3", "space_group": "P-4m2", "property": "optical response and colour of a metal", "method": {"name": "r²SCAN", "program": "dft", "known_error": "In our tests on 21 metals, its reflectance near 633 nm missed the measured one by 4 percentage points in the median, but by 19 to 28 in copper, TiN and AuAl₂, and in an earlier test by 38 in VN."}, "notes": ["The spectrum is that of independent particles, without local fields or spin–orbit coupling. The free electrons' damping isn't calculated, but taken as 0.1 eV. The transitions between bands are smeared by 0.1 eV, and their lifetimes, which would smooth peaks and dips, are left out.", "A reflectance is a flat surface's at normal incidence, and the colour is that of its mirror reflection in daylight. They and ε are means over polarisations. The film is free-standing and has that mean ε, and the sunlight is AM1.5G. The sphere is far smaller than the wavelength, and a value for a range is a mean over photon energy.", "The lowest plasmon is taken as the first energy at which ε₁ rises through zero with an ε₂ under 2, or under 5 if that zero is sharp. The strongest peak of energy loss can lie far higher. Over 8 eV ε₁ often grazes zero, so the plasmon can be many eV wide, and another zero could have counted. Its energy hasn't been tested against measurement."], "values": {"unscreened_plasma_energy_of_free_electrons_eV": 4.32, "least_unscreened_plasma_energy_over_polarisations_eV": 2.66, "polarisation_of_plasmon_and_onset": "across c", "lowest_plasmon_eV": 16.53, "interband_onset_eV": null, "reflectance_percent": {"450 nm": 48, "550 nm": 56, "633 nm": 56, "650 nm": 56}, "permittivity_at_633_nm": {"ε1": -3.9, "ε2": 18}, "interband_ε2": {"0.5 eV": 79, "0.75 eV": 36, "1 eV": 31, "1.25 eV": 23, "1.5 eV": 20, "2 eV": 17, "3 eV": 9.1, "5 eV": 7.5}, "plasmonic_quality_−ε1/ε2_at_633_nm": 0.21, "colour_CIELAB": {"L*": 79, "a*": -1, "b*": 7, "C*": 7}, "sunlight_absorbed_by_an_opaque_piece_percent": 39, "daylight_through_a_10_nm_film_percent": 29, "width_of_hyperbolic_range_eV": 0.0, "absorption_of_a_small_sphere_in_water_um2_per_um3": {"400 to 700 nm": 22, "700 to 1350 nm": 6.0}, "mean_interband_ε2_from_800_to_2500_nm": 33}, "structure": {"cell": {"a": 3.903, "c": 9.814}, "sites": [["Y", "2g", 0, 0.5, 0.2482], ["Ni", "1a", 0, 0, 0], ["Ni", "1b", 0.5, 0.5, 0], ["Ni", "2g", 0, 0.5, 0.6449], ["Rh", "1c", 0.5, 0.5, 0.5], ["Si", "1d", 0, 0, 0.5], ["Si", "2g", 0, 0.5, 0.876]], "relaxed_in": "r²SCAN", "starting_structure": "a calculated one from the Alexandria database"}, "ground_state": {"method": "r²SCAN", "program": "dft", "energy_above_hull_meV_per_atom": 100, "magnetic_order": "none"}, "notes_on_the_results": {"notes": ["The free electrons' plasma energy is 4.32 eV (4.9 across c and 2.7 along c). The plasmon is given for light polarised across c, where the crystal conducts best. That polarisation's ε₁ first rises through zero at 3.60 eV, but with an ε₂ of 8.1 that is too damped to count as a plasmon. The lowest zero that is sharp, or has little loss, is the plasmon at 16.53 eV.", "For light polarised across c, the ε₂ of the transitions between bands is already over 1 at 0.3 eV, the lowest energy that is looked at, so no onset is given. A clear window, in which it stays under 1 just above the plasmon, is looked for only where the plasmon lies under 5 eV.", "At 633 nm, depending on the polarisation, it reflects 55% across c and 60% along c, a contrast of 5 points.", "The absorption of a small sphere of it in water has no strong, clear peak between 0.5 and 5 eV, but rises to 57 μm² per μm³ by 5 eV. The sphere's plasmon needs ε₁ near −3.5 and a small ε₂.", "From 3.10 eV to 3.60 eV, ε₁ is negative for one polarisation and positive for another, and that is the widest of several such stretches. But to count as hyperbolic it has to be larger in size than ε₂ in both, and no such range is 0.05 eV wide. Within that stretch it comes nearest at 3.19 eV, where ε is −1.1 + 9.2i across c and 0.98 + 7.8i along c."]}, "run_times": {"this_property": ["r²SCAN single point with independent-particle optics (10 atoms, 384 k-points, 192-point k-mesh for the optics, 147 bands, k·p interpolation between the k-points): 2.5 min on 4 vCPUs (Intel Xeon)."]}}